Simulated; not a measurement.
{"formula": "C6H10ClN3", "space_group": "C2/c", "property": "orbital make-up of the electronic states", "method": {"name": "r²SCAN+rVV10, with Löwdin's projections of the states", "program": "our DFT code", "known_error": "In our tests on 61 crystals, our DFT code and VASP agreed within 0.05 eV on a centre and 1 point on a share nine times in ten, but another choice of orbitals often changes a share by 10 to 60% of itself, and typically moves a centre by 0.1 eV, or by 0.3 for an early metal's d and 0.7 for a metal's p."}, "notes": ["Our DFT code projects the states on free atoms' orbitals, made orthogonal by Löwdin's method, and our own script averages over energy, so counts and shares are approximate.", "A shell's centre is the mean energy of the middle 80% of its filled states, over all its element's atoms, and its marks are the means around their 10% and 90% points. Its count includes its share of the bonds, so a formally empty shell has one too.", "Energies are from the valence-band top, and states are counted down to −12 eV. A shell may have gaps between its marks, so its centre is a mean and needn't be a level. Weight in a distant band can pull a mark far out, and the centre too.", "The shares of the highest filled and the lowest empty state are means over any states that are degenerate with them. Those within 0.3 eV can differ, since a flatter band nearby can outweigh that state.", "The rest of the states lies in shells that aren't named, such as most elements' outer s, or in no orbital, as between the atoms.", "The remaining notes are on the crystal's structure and ground state.", "In a crystal of molecules, the gap in r²SCAN+rVV10 was typically 35 to 45% narrower than by G₀W₀ in our tests."], "caution": "Some of these results are doubtful; see the notes after them.", "structure": {"cell": {"a": 16.096, "b": 8.464, "c": 11.738, "beta": 107.55}, "sites": [["C", "8f", 0.0882, 0.0554, 0.3756], ["C", "8f", 0.1449, 0.1205, 0.0546], ["C", "8f", 0.1612, 0.0126, 0.9729], ["C", "8f", 0.1915, 0.4645, 0.9408], ["C", "8f", 0.2089, 0.2991, 0.2325], ["C", "8f", 0.2148, 0.1843, 0.1401], ["H", "8f", 0.026, -0.0081, 0.8782], ["H", "8f", 0.0589, 0.4336, 0.8895], ["H", "8f", 0.0886, 0.184, 0.383], ["H", "8f", 0.079, 0.1563, 0.0475], ["H", "8f", 0.097, 0.0247, 0.2894], ["H", "8f", 0.1015, 0.4283, 0.5023], ["H", "8f", 0.1421, 0.3406, 0.2145], ["H", "8f", 0.1509, 0.323, 0.788], ["H", "8f", 0.2308, 0.2436, 0.3209], ["H", "8f", 0.2517, 0.3994, 0.2333], ["N", "8f", 0.1103, 0.4977, 0.4353], ["N", "8f", 0.2042, 0.36, 0.8595], ["N", "8f", 0.2415, 0.0292, 0.4755], ["Cl", "8f", 0.0618, 0.2811, 0.6312]], "relaxed_in": "r²SCAN+rVV10", "starting_structure": "a measured one from the Crystallography Open Database"}, "values": {"filled_shells": {"C 2p": {"electrons_per_atom": 2.6, "centre_eV": -4.93, "lower_mark_eV": -8.6, "upper_mark_eV": -1.8}, "H 1s": {"electrons_per_atom": 0.6, "centre_eV": -5.44, "lower_mark_eV": -9.6, "upper_mark_eV": -3.0}, "N 2p": {"electrons_per_atom": 3.8, "centre_eV": -4.99, "lower_mark_eV": -10.0, "upper_mark_eV": -0.6}, "Cl 3p": {"electrons_per_atom": 5.7, "centre_eV": -0.52, "lower_mark_eV": -1.0, "upper_mark_eV": -0.2}}, "shares_within_0.3_eV_of_the_valence_band_top_percent": {"Cl 3p": 47, "N 2p": 32, "C 2p": 18, "H 1s": 1, "the rest": 1}, "shares_within_0.3_eV_of_the_conduction_band_bottom_percent": {"C 2p": 62, "N 2p": 26, "H 1s": 8, "the rest": 4}, "shares_of_the_highest_filled_state_percent": {"Cl 3p": 51, "N 2p": 26, "C 2p": 21, "H 1s": 1, "the rest": 1}, "shares_of_the_lowest_empty_state_percent": {"C 2p": 62, "N 2p": 24, "H 1s": 9, "the rest": 4}}, "ground_state": {"method": "r²SCAN+rVV10", "program": "our DFT code", "energy_above_hull_meV_per_atom": 127, "magnetic_order": "none"}, "notes_on_the_results": {"notes": ["What a shell has below the lowest energy that is counted, as in the 2s bands of N, O and F, is left out, so its count can be short. That limit may run through a band here, so the marks and centres of N 2p may depend on it.", "The remaining notes are on the crystal's structure and ground state.", "Its volume ends 7% smaller than in the measured structure from which it began. The calculation leaves out thermal and zero-point expansion."]}, "run_times": {"this_property": ["Our DFT code, r²SCAN+rVV10 single point with density of states (80 atoms, 48 k-points, 320-point k-mesh for the density of states): 5.6 min on 16 vCPUs (Intel Xeon)."]}}